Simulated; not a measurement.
{"formula": "C13H15N3O3", "space_group": "Cc", "property": "relaxed structure and formation energy", "method": {"name": "r²SCAN+rVV10", "program": "dft", "known_error": "On molecular and organic crystals with hydrogen in our tests, none with a Hubbard U, it put 14 formation energies 0.1 eV per atom below their measured enthalpies, and made volumes 5% too small, on average. Its competing phases and elements may have used any of our builds. Put on one zero, their energies agreed within 0.13 meV per atom in nine of ten, but about one magnetic run in fifty ended in another state."}, "notes": ["The hull is built from a list of measured and predicted phases of these elements, in the same method. Most of those were relaxed by a learned potential and then loosely by DFT, which in a few left the potential's cell as it was.", "The formation energy leaves out zero-point energy, which matters with so much hydrogen, and in our tests those of compounds rich in N–H bonds lay 0.06 to 0.19 eV per atom below their measured enthalpies.", "The cohesive energy is relative to free atoms, and not to free molecules.", "An organic compound can lie far above the hull and still keep, since its bonds change only over high barriers.", "The groups are judged by their atoms' distances, and leave out bonds to metals.", "A label such as C1 counts that element's sites, in the structure's order.", "The formation energy is relative to graphite, H₂ molecules, O₂ molecules and N₂ molecules.", "Our list of phases has no other structure of this formula, so none was compared.", "In a crystal of molecules, the gap in r²SCAN+rVV10 was typically 35 to 45% narrower than by G₀W₀ in our tests."], "values": {"formation_energy_eV_per_atom": -0.276, "energy_above_hull_meV_per_atom": 141, "cohesive_energy_eV_per_atom": 4.93, "band_gap_eV": 3.47, "gap_is_direct": false, "least_direct_gap_eV": 3.48, "density_g_per_cm3": 1.49, "volume_Å3_per_atom": 8.56, "magnetic_order": "none", "covalent_groups_of_non_metals_per_formula_unit": {"C7H6O3": 1, "C6H9N3": 1}, "dimensions_of_bonding": 0, "is_polar": true, "nearest_neighbours_Å": {"H–N": 1.01, "H–O": 1.01, "C–H": 1.08, "C–O": 1.23, "C–N": 1.34, "C–C": 1.38}, "neighbours": {"C1": "2 O at 1.23 and 1.32 Å (122° apart) and 1 C at 1.47 Å", "C2 and C12": "1 N at 1.34 Å and 2 C at 1.39 to 1.49 Å", "C3 and C9": "3 H at 1.09 Å and 1 C at 1.49 Å", "C4": "3 C (2 at 1.40 and 1 at 1.47 Å)", "C5": "3 N (1 at 1.34 and 2 at 1.35 Å)", "C6, C7, C8, C10 and C13": "1 H at 1.08 Å and 2 C at 1.38 to 1.40 Å (C–C–C 118 to 121°)", "C11": "1 O at 1.34 Å and 2 C at 1.40 Å", "H1 and H11": "1 O at 1.01 to 1.03 Å, facing 1 N at 1.65 to 1.67 Å (O–H···N 173 to 174°)", "H2, H3, H4, H5, H6, H7, H9, H10, H12, H14 and H15": "1 C at 1.08 to 1.09 Å", "H8": "1 N at 1.01 Å, facing 1 O at 2.34 Å (N–H···O 137°)", "H13": "1 N at 1.02 Å, facing 1 O at 1.78 Å (N–H···O 170°)", "O1": "1 C at 1.23 Å", "O2 and O3": "1 H at 1.01 to 1.03 Å and 1 C at 1.32 to 1.34 Å", "N1 and N2": "2 C at 1.34 to 1.35 Å (118° apart)", "N3": "2 H at 1.01 and 1.02 Å (120° apart) and 1 C at 1.34 Å"}, "lowest_mixture_of_other_formulas": [{"formula": "NH3·H2O", "space_group": "Pbca", "share_of_atoms": 0.618, "formation_energy_eV_per_atom": -0.675}, {"formula": "C", "share_of_atoms": 0.382}], "energy_above_that_mixture_meV_per_atom": 141}, "structure": {"cell": {"a": 9.013, "b": 10.643, "c": 12.456, "beta": 102.98}, "sites": [["C", "4a", 0, 0.0097, 0], ["C", "4a", 0.0263, 0.3385, 0.4325], ["C", "4a", 0.0391, 0.3426, 0.3154], ["C", "4a", 0.1332, 0.032, 0.4601], ["C", "4a", 0.1368, 0.3761, 0.6147], ["C", "4a", 0.1467, 0.0164, 0.3514], ["C", "4a", 0.2507, 0.0927, 0.5349], ["C", "4a", 0.2738, 0.0605, 0.3182], ["C", "4a", 0.2732, 0.2756, 0.1145], ["C", "4a", 0.3767, 0.1384, 0.5023], ["C", "4a", 0.39, 0.1231, 0.393], ["C", "4a", 0.4013, 0.218, 0.0746], ["C", "4a", 0.401, 0.2137, 0.9632], ["H", "4a", 0.0076, 0.3329, 0.7826], ["H", "4a", 0.0487, 0.4394, 0.2887], ["H", "4a", 0.0588, 0.0322, 0.7926], ["H", "4a", 0.1421, 0.293, 0.3072], ["H", "4a", 0.1878, 0.2041, 0.1197], ["H", "4a", 0.2179, 0.3479, 0.0573], ["H", "4a", 0.238, 0.1073, 0.6184], ["H", "4a", 0.256, 0.4218, 0.7703], ["H", "4a", 0.2834, 0.0471, 0.2339], ["H", "4a", 0.3137, 0.3161, 0.1962], ["H", "4a", 0.2921, 0.4319, 0.4615], ["H", "4a", 0.3053, 0.2501, 0.9027], ["H", "4a", 0.3501, 0.4482, 0.6631], ["H", "4a", 0.4647, 0.1891, 0.5594], ["H", "4a", 0.4412, 0.2019, 0.7615], ["O", "4a", 0.0029, 0.0152, 0.0993], ["O", "4a", 0.0144, 0.3309, 0.865], ["O", "4a", 0.3771, 0.4608, 0.4237], ["N", "4a", 0.0179, 0.3283, 0.6504], ["N", "4a", 0.1441, 0.3838, 0.5079], ["N", "4a", 0.2581, 0.4159, 0.6899]], "relaxed_in": "r²SCAN+rVV10", "before_relaxation": {"source": "a measured one from the Crystallography Open Database", "space_group": "Cc", "cell": {"a": 9.069, "b": 11.114, "c": 12.608, "beta": 102.92}, "sites": [["C", "4a", 0, 0.0057, 0], ["C", "4a", 0.0295, 0.3374, 0.4309], ["C", "4a", 0.0438, 0.3403, 0.3146], ["C", "4a", 0.1329, 0.0348, 0.4594], ["C", "4a", 0.135, 0.3781, 0.6103], ["C", "4a", 0.1447, 0.0179, 0.3518], ["C", "4a", 0.2501, 0.0928, 0.5323], ["C", "4a", 0.2712, 0.0591, 0.3181], ["C", "4a", 0.2741, 0.2693, 0.1092], ["C", "4a", 0.3752, 0.135, 0.4988], ["C", "4a", 0.3874, 0.1186, 0.391], ["C", "4a", 0.4031, 0.2143, 0.0699], ["C", "4a", 0.4048, 0.2122, 0.9604], ["H", "4a", 0.0017, 0.343, 0.7963], ["H", "4a", 0.043, 0.4223, 0.2905], ["H", "4a", 0.0677, 0.021, 0.8027], ["H", "4a", 0.1371, 0.3027, 0.309], ["H", "4a", 0.2005, 0.2084, 0.1133], ["H", "4a", 0.228, 0.331, 0.0594], ["H", "4a", 0.2435, 0.1031, 0.6043], ["H", "4a", 0.2503, 0.4183, 0.7536], ["H", "4a", 0.2789, 0.0472, 0.2465], ["H", "4a", 0.311, 0.3037, 0.18], ["H", "4a", 0.3109, 0.4442, 0.4529], ["H", "4a", 0.3246, 0.2433, 0.9084], ["H", "4a", 0.3307, 0.4492, 0.6663], ["H", "4a", 0.4517, 0.1745, 0.5479], ["H", "4a", 0.4605, 0.2023, 0.77], ["O", "4a", 0.0019, 0.0095, 0.0974], ["O", "4a", 0.0123, 0.3383, 0.8624], ["O", "4a", 0.3794, 0.4648, 0.424], ["N", "4a", 0.0164, 0.3321, 0.6457], ["N", "4a", 0.1453, 0.3834, 0.5054], ["N", "4a", 0.2528, 0.4203, 0.6858]]}}, "measured": ["Measured at 120 K: a = 9.069 Å, b = 11.114 Å, c = 12.608 Å and β = 102.92° (Acta Crystallographica E, 2006; COD 2209506). The relaxed volume is 6.0% smaller. In the measured cell, the relaxed fractional coordinates put every atom but H within 0.09 Å of its measured place, and every H within 0.25 Å. A measured place of H is often rough, above all where it was found with X-rays, which hardly see H and put it too near the atom that it is bonded to."], "notes_on_the_results": {"notes": ["DFT reaches this structure both by itself and after a learned potential has taken the relaxation's first steps. No distortion of lower symmetry was looked for, except any that an order of spins or orbitals brings, so the crystal may be unstable against one.", "Its volume ends 6% smaller than in the measured structure from which it began. The calculation leaves out thermal and zero-point expansion.", "The strongest bonds, judged by their lengths, form separate C₆H₉N₃ and C₇H₆O₃ groups, and the shortest contact between those is H–N at 1.65 Å. Between atoms other than H it is O–N at 2.68 Å.", "No moments survive from a start with parallel spins.", "The band gap is indirect, from a point near k = (0.27, 0, −0.55) to Γ. The least direct gap lies at Γ. Here k is in the reciprocal axes of the conventional cell."]}, "run_times": {"relaxation_and_ground_state": ["The learned potential PET-MAD, first guess at the structure, which DFT may not use (68 atoms): 35 s on 4 vCPUs (Intel Xeon).", "r²SCAN+rVV10 single point, 2 runs (68 atoms, 18 k-points, spin-polarised): 16 to 17 s each on 16 vCPUs (AMD EPYC).", "r²SCAN+rVV10 relaxation, 4 runs (68 atoms): from 13 s (18 k-points, 2 steps) to 59 s (18 k-points, 16 steps) on 16 vCPUs, summing to 2.2 min.", "r²SCAN+rVV10 single point with band energies, 2 runs (68 atoms, 18 k-points): 13 s (bands at 16 k-points) and 24 s (bands at 53 k-points) on 16 vCPUs (AMD EPYC).", "Together these used 57 vCPU-minutes."]}}